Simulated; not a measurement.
{"formula": "Au2InSn", "space_group": "Pmmn", "property": "Bader charges", "method": {"name": "r²SCAN, with Bader's analysis of the density", "program": "our DFT code", "known_error": "In our tests on over 100 crystals, our DFT code's and VASP's mean charges of an element differed by 0.01 e in the median, and by about 0.3 e at most, in perchlorates, where our DFT code's match a calculation with all the electrons."}, "notes": ["A Bader charge is not an oxidation state: in a salt it's usually smaller, and in an alloy it also counts how the atoms share the space.", "Our own script averages the atoms' charges, and gives any maximum of the density on a bond between two like atoms of a non-metal or metalloid to those atoms.", "Electrons between the atoms, as in an electride, count as an atom's unless the density has a maximum there.", "The values leave out spin–orbit coupling."], "values": {"mean_charges_e": {"Au": -0.72, "In": 0.75, "Sn": 0.69}, "mean_basin_volumes_Å3": {"Au": 24.0, "In": 20.1, "Sn": 21.9}}, "structure": {"origin_choice": 2, "cell": {"a": 4.337, "b": 5.628, "c": 7.375}, "sites": [["Au", "4e", 0.25, 0.5017, 0.2493], ["In", "2a", 0.25, 0.25, 0.584], ["Sn", "2b", 0.25, 0.75, 0.9104]], "relaxed_in": "r²SCAN", "starting_structure": "a calculated one from the Alexandria database"}, "ground_state": {"method": "r²SCAN", "program": "our DFT code", "energy_above_hull_meV_per_atom": 0, "magnetic_order": "none"}, "notes_on_the_results": {"notes": ["The remaining notes are on the crystal's structure and ground state.", "The crystal's relaxation began in space group P2_1/m with 8 atoms in the primitive cell, and ended within 0.03 Å of the higher symmetry of space group Pmmn."]}, "run_times": {"this_property": ["Our DFT code, r²SCAN single point with Bader charges (8 atoms, 480 k-points): 13 s on 16 vCPUs (AMD EPYC)."]}}